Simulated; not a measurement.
{"formula": "MgAlON", "space_group": "Pca2_1", "property": "electric field gradients and quadrupole couplings", "method": {"name": "r²SCAN", "program": "dft", "known_error": "In our tests on 74 crystals, 83 quadrupole couplings of various elements lay typically 10% from the measured ones, and within 25% four times in five, though small ones can be far off."}, "notes": ["The gradients are for atoms at rest. Vzz is the tensor's principal value of largest size. A coupling is the size of eQVzz/h, for the isotope's tabulated quadrupole moment Q (Stone, IAEA, INDC(NDS)-0833, 2021).", "The remaining notes are on the crystal's structure and ground state.", "The gap in r²SCAN is typically 20 to 30% too narrow, by our tests."], "caution": "Some of these results are doubtful; see the notes after them.", "values": {"sites": {"Mg": {"Vzz_1e21_V_per_m2": -1.37, "asymmetry": 0.52, "isotope": "25Mg", "quadrupole_coupling_size_MHz": 6.59, "highest_NQR_line_MHz": 1.88}, "Al": {"Vzz_1e21_V_per_m2": 2.1, "asymmetry": 0.14, "Vzz_axis": "towards a neighbouring O", "isotope": "27Al", "quadrupole_coupling_size_MHz": 7.44, "highest_NQR_line_MHz": 2.22}, "O": {"Vzz_1e21_V_per_m2": 1.6, "asymmetry": 0.27, "isotope": "17O", "quadrupole_coupling_size_MHz": 0.991, "highest_NQR_line_MHz": 0.293}, "N": {"Vzz_1e21_V_per_m2": -0.57, "asymmetry": 0.83, "isotope": "14N", "quadrupole_coupling_size_MHz": 0.279, "highest_NQR_line_MHz": 0.268}}}, "structure": {"cell": {"a": 5.525, "b": 6.355, "c": 5.062}, "sites": [["Mg", "4a", 0.0829, 0.1343, 0], ["Al", "4a", 0.0867, 0.6143, 0.0067], ["O", "4a", 0.067, 0.1382, 0.6016], ["N", "4a", 0.0975, 0.6105, 0.6374]], "relaxed_in": "r²SCAN", "starting_structure": "a calculated one from the Open Quantum Materials Database"}, "ground_state": {"method": "r²SCAN", "program": "dft", "energy_above_hull_meV_per_atom": 85, "magnetic_order": "none"}, "notes_on_the_results": {"notes": ["Among the atoms of Al, Vzz lies along 4 different directions.", "By Löwdin's projections, Al's p orbital along the axis of Vzz holds 0.45 electrons, and the two across it 0.49 each on average. These counts move charge from anions to cations, so they compare only between sites with like neighbours, and to about 0.03 electron. In our tests an imbalance of under 0.2 electron followed the gradient poorly.", "Where the asymmetry is near 1, Vzz's sign and axis say little."]}, "run_times": {"this_property": ["r²SCAN single point with electric field gradients (16 atoms, 240 k-points): 11 s on 4 vCPUs (AMD EPYC).", "r²SCAN single point (16 atoms, 240 k-points): 23 s on 4 vCPUs (AMD EPYC).", "Together these used 2.3 vCPU-minutes."]}}